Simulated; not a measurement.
{"property": "capture of carriers at a defect's level", "host": "diamond", "formula": "C", "space_group": "Fd-3m", "defect": "Si on a site of C next to Sn on a site of C", "symbol": "Si_C–Sn_C", "level": "(+1/0)", "series": ["Capture at the levels of Si_C–Sn_C in diamond", "Capture at the (+1/0) level of Si_C in diamond, alone and with a neighbouring defect", "Capture at the (+1/0) level of Sn_C in diamond, alone and with a neighbouring defect"], "method": "Every value is calculated by DFT, and not measured, in our plane-wave PAW DFT code. Each is under its method's name: the screened hybrid HSE06; DD-r²SCAN, which is r²SCAN with a share of 1/ε∞ = 0.173 of unscreened exact exchange; the middle-range hybrid HISS; or plain r²SCAN, whose gap is too narrow. The cell has 216 sites, on r²SCAN's lattice, with a shifted 2×2×2 k-mesh and smooth cutoffs centred on 390 eV (HSE06, DD-r²SCAN, HISS and r²SCAN). Each charge's start came from a search of many sites, shapes and spins in r²SCAN and HSE06, on an earlier build. HSE06 relaxed those starts. To find two states that a downhill path joins, one charge's structure is then given the other charge and relaxed. Each method relaxed both states at those spins, and followed each along the line through the minima, with closed shells kept unpolarised. Lower electronic states were searched for at both minima's structures, and not at the other points. The points take a looser SCF tolerance than the default, which moved a test's energy by under 0.2 meV. Where the carrier leaves its orbital on the defect, the difference of the two curves is extended as a straight line. Levels have Kumagai and Oba's correction (Phys. Rev. B 89, 195205), and count from that method's own band edges. Cross-sections follow Alkauskas, Yan and Van de Walle (Phys. Rev. B 90, 075202), on each method's anharmonic curves. All take HSE06's electron–phonon coupling with the bands within 26 meV of the edge, uncorrected for the cell's charge, and a point charge's Sommerfeld factor at HSE06's harmonic mean mass. That analysis is by our own code. There is no spin–orbit coupling, dispersion term, vibrational entropy or narrowing of the gap by vibrations.", "lab_check": {"result": "This kind missed most of the marks that were set before it was compared with measurements. Only its levels passed. The figures are HSE06's, mostly for Si, Ge and GaN, and no gate oxide or silicon nitride was checked.", "levels": "Passed in HSE06 and DD-r²SCAN, and missed in the other two. 55 of 57 were found, and missed by 0.13 eV on average (10% of the gap), and by up to 0.67. DD-r²SCAN's missed by 0.13, HISS's by 0.18 and r²SCAN's by 0.28. Differences within a host missed by 0.14 eV, which is 90% of their mean size, though those over 0.2 eV had the right sign in 93% of pairs. The only three in oxides (Ga₂O₃ and ZnO) were all about 0.4 eV too shallow (34 to 71% of their depth). HSE06's gaps of GaN and AlN are 8% too narrow, and the other hybrids' 5 to 16% too wide. Oxides' gaps may be further off.", "relaxation_energies": "Missed. 20 were too large by 0.17 eV on average (53% of the measured mean), as an offset and not a factor, and the other hybrids' were larger still. In GaN about 0.07 eV of that comes from how the measured ones are defined. Changes within a host were good to 28%, and those over 0.1 eV had the right sign in 96% of pairs. Ten phonon energies were 37% too low, largely as they leave out the ions beyond the cell.", "light": "Missed. All 16 energies were too low, by 0.45 eV on average (17%; DD-r²SCAN's missed by 12% and HISS's by 11%) and by up to 1.3 in ZnO, though changes over 0.2 eV within a host all had the right sign. Ten widths in GaN were within 11% on average, but their order was unreliable.", "cross_sections": "Missed badly. 30 of 44 got a value. The 16 that release under three times their relaxation energy were off by a median factor of 10, and by up to 10⁵. The other 14 were off by a median factor of about 6,000, and by up to 10¹⁰ or more, nearly all too low, as were all 7 at attractive centres.", "barriers": "Missed. The cross-sections' own had a value for only 11, which missed by 0.02 eV on average, or as much as their size. Of the 16 classical barriers on the curves, 8 were under 0.1 eV, and the rest were 0.12 to 2.3 eV. So a high barrier or a small cross-section here doesn't show that the real capture is slow."}, "known_error": "A random sample, of 69 levels of 25 defects, was repeated in HSE06 in a cell about twice as large, at one k-point. In gaps over 2 eV the levels moved by 0.3% of the gap on average, the relaxation energies by 1.5% of their mean and the barriers by 5% of theirs. In narrower gaps those were 1.3%, 7% and 27%, the last mostly in a few cases. Cross-sections typically moved under twofold, but at worst by over 10⁵ (in Ge). By the later, fuller set of those repeats, about one in nine distances between the minima, and one in seven Huang–Rhys factors, moved by 10% or more. Searching 26 crossings in all coordinates changed their barriers by about 20% of their mean, and lowered 5 by over 0.1 eV. In a small cell, VASP's HSE06 repeated 172 sums of the two relaxation energies to 0.3% of their mean in the wider gaps, and to 0.5% in the narrower. In one more it ended in another electronic state, and was 55% higher. A barrier that rests on an extended curve is rough. Searching 61 defects again, with three times the random moves, found a lower state at 7 of their 183 stable charges (4%).", "definitions": "Q is the mass-weighted distance along the straight line from the higher charge's minimum (x = 0) to the lower's (x = 1). A charge's relaxation energy is its energy at the other's structure above its own minimum. Its phonon energy is from the cell's curvature along Q about that minimum, and its Huang–Rhys factor counts the phonons in its relaxation. A barrier on the curves is the least classical energy at which the two states meet, with the carrier at its band's edge. Tunnelling or a crossing off the line can make a real activation energy far lower, and a repulsive centre's field adds to it. Marcus's is (released − λ)²/4λ, for the mean relaxation energy λ, where the two are within twofold. A capture is inverted if it releases more than the final charge's relaxation energy. Light's energies are vertical ones, between the level and that band's edge. They're given where they lie in the gap and both charges keep the carrier on the defect, and don't show that it glows. A width is at half height, for a Gaussian. It takes one vibration along the line for all those in the cell, and so is narrower than they would give wherever soft and stiff ones both take part. A cross-section is for direct capture by many phonons alone, into one final structure, and is the coefficient over √(3kT/m), with the density-of-states mass. It leaves out capture through excited or hydrogen-like states, other vibrations, Auger capture and light, so a real one can be far larger. The carrier is taken to be in its band, though many oxides trap holes by themselves. A host's atom between the sites, with an empty site beside it, has sometimes just swung aside by about 1 Å, with its bonds whole. A small v is a vacancy.", "notes_with_values_in_HSE06_unless_they_name_another_method": ["Some of these results are doubtful; see the notes after them."], "band_gap_eV": {"HSE06": 5.29, "DD-r²SCAN": 5.59, "HISS": 6.02, "r²SCAN": 4.36}, "level_above_valence_band_eV": {"HSE06": 1.4, "DD-r²SCAN": 1.56, "HISS": 1.66, "r²SCAN": 1.03}, "distance_between_the_minima_u½Å": {"HSE06": 1.34, "DD-r²SCAN": 1.37, "HISS": 1.25, "r²SCAN": 1.39}, "longest_move_of_an_atom_Å": {"HSE06": 0.16, "DD-r²SCAN": 0.17, "HISS": 0.16, "r²SCAN": 0.17}, "states": [{"charge": 1, "net_spin_μB": 1, "structure_in_HSE06": "One Sn lies on a 4-fold site of C, with 6 C at 1.88 to 2.55 Å and 1 Si at 2.18 Å. One Si lies 0.59 Å from a 4-fold site of C, with 6 C at 1.70 to 2.16 Å and 1 Sn at 2.18 Å. Those two atoms are 2.18 Å apart.", "relaxation_energy_eV": {"HSE06": 0.4, "DD-r²SCAN": 0.42, "HISS": 0.43, "r²SCAN": 0.38}, "phonon_energy_meV": {"HSE06": 42, "DD-r²SCAN": 42, "HISS": 47, "r²SCAN": 39}, "Huang_Rhys_factor": {"HSE06": 9.5, "DD-r²SCAN": 10.0, "HISS": 9.3, "r²SCAN": 9.7}}, {"charge": 0, "net_spin_μB": 0, "structure_in_HSE06": "One Sn lies on a 4-fold site of C, with 6 C at 1.88 to 2.51 Å and 1 Si at 2.09 Å. One Si lies 0.42 Å from a 4-fold site of C, with 3 C at 1.70 Å and 1 Sn at 2.09 Å. Those two atoms are 2.09 Å apart.", "relaxation_energy_eV": {"HSE06": 0.53, "DD-r²SCAN": 0.56, "HISS": 0.56, "r²SCAN": 0.51}, "phonon_energy_meV": {"HSE06": 53, "DD-r²SCAN": 53, "HISS": 58, "r²SCAN": 50}, "Huang_Rhys_factor": {"HSE06": 10.0, "DD-r²SCAN": 11.0, "HISS": 9.7, "r²SCAN": 10.0}}], "electron_capture": {"reaction": "Si_C–Sn_C(+1) + e⁻ → Si_C–Sn_C(0)", "centre": "attractive", "energy_released_eV": {"HSE06": 3.89, "DD-r²SCAN": 4.02, "HISS": 4.36, "r²SCAN": 3.33}, "barrier_rests_on_an_extended_curve_in": "HSE06, DD-r²SCAN, HISS and r²SCAN", "barrier_on_the_curves_eV": {"HSE06": "over 2.5", "DD-r²SCAN": "over 2.5", "HISS": "over 2.5", "r²SCAN": "over 2.5"}, "Marcus's_barrier_eV": {"HSE06": "over 2.5", "DD-r²SCAN": "over 2.5", "HISS": "over 2.5", "r²SCAN": "over 2.5"}, "emitted_light_eV": {"HSE06": 3.36, "DD-r²SCAN": 3.47, "HISS": 3.8, "r²SCAN": 2.82}, "its_width_at_0_K_eV": {"HSE06": 0.39, "DD-r²SCAN": 0.4, "HISS": 0.42, "r²SCAN": 0.37}, "absorbed_light_that_frees_the_carrier_eV": {"HSE06": 4.3, "DD-r²SCAN": 4.44, "HISS": 4.8, "r²SCAN": 3.71}, "doubts_on_the_cross_section": "In HSE06 the capture releases over three times its relaxation energy, where one vibration gives far too little, and other routes usually take over. An attractive centre often captures much faster through its hydrogen-like states.", "direct_multiphonon_cross_section_at_300_K_cm²": {"HSE06": "under 1e-24", "DD-r²SCAN": "under 1e-24", "HISS": "under 1e-24", "r²SCAN": "under 1e-24"}, "in_HSE06": {"coupling_eV_per_u½Å": 0.065, "coupling_taken_at": "Si_C–Sn_C(0)", "Sommerfeld_factor_at_300_K": 17.0}}, "hole_capture": {"reaction": "Si_C–Sn_C(0) + h⁺ → Si_C–Sn_C(+1)", "centre": "neutral", "energy_released_eV": {"HSE06": 1.4, "DD-r²SCAN": 1.56, "HISS": 1.66, "r²SCAN": 1.03}, "barrier_rests_on_an_extended_curve_in": "HSE06", "barrier_on_the_curves_eV": {"DD-r²SCAN": "over 2.5"}, "Marcus's_barrier_eV": {"HSE06": 0.47, "DD-r²SCAN": 0.59, "HISS": 0.68, "r²SCAN": 0.19}, "emitted_light_eV": {"HSE06": 1.0, "DD-r²SCAN": 1.14, "HISS": 1.22, "r²SCAN": 0.65}, "its_width_at_0_K_eV": {"HSE06": 0.29, "DD-r²SCAN": 0.3, "HISS": 0.32, "r²SCAN": 0.28}, "absorbed_light_that_frees_the_carrier_eV": {"HSE06": 1.93, "DD-r²SCAN": 2.12, "HISS": 2.22, "r²SCAN": 1.54}, "doubts_on_the_cross_section": "In HSE06 the capture releases over three times its relaxation energy, where one vibration gives far too little, and other routes usually take over.", "direct_multiphonon_cross_section_at_300_K_cm²": {"HSE06": 2.2e-22, "DD-r²SCAN": 1.9e-24, "HISS": 3.2e-24, "r²SCAN": 1.5e-18}, "its_range_among_the_hybrids_in_decades": 2.1, "in_HSE06": {"coupling_eV_per_u½Å": 0.042, "coupling_taken_at": "Si_C–Sn_C(+1)", "Sommerfeld_factor_at_300_K": 1.0, "coefficient_at_300_K_cm³_per_s": 3.3e-15, "cross_section_cm²": {"150 K": 7.2e-23, "450 K": 1.1e-21}, "its_activation_energy_near_300_K_eV": 0.08}}, "agreement_between_methods": {"the_level_lies": {"in the gap's lower half": "HSE06, DD-r²SCAN, HISS and r²SCAN"}, "the_lower_barrier_on_the_curves_is": {"the hole's": "HSE06 and r²SCAN", "neither, within 0.05 eV or both too high": "DD-r²SCAN and HISS"}, "the_electron's_capture_is": {"inverted": "HSE06, DD-r²SCAN, HISS and r²SCAN"}, "the_hole's_capture_is": {"inverted": "HSE06, DD-r²SCAN, HISS and r²SCAN"}, "range_of_λ_among_the_hybrids_as_percent_of_its_mean": 7}, "atoms_in_HSE06": {"orbital_that_takes_the_carrier": "By Löwdin's projections at x = 0.5 and one k-point, which can make like atoms differ, it has 28% on Sn1 (mostly p) and 24% on Si1 (mostly p), and 3% on the half of the atoms that is furthest from the defect.", "bonds_and_near_distances_that_change_most_Å_from_+1_to_0": ["C9–Si1 2.162 → 2.296", "C7–Si1 2.162 → 2.296", "C8–Si1 2.162 → 2.296", "Sn1–Si1 2.183 → 2.093", "C3–C7 1.557 → 1.514", "C1–C9 1.557 → 1.514"], "columns": "atom | place at x = 0, in Å from the defect's middle | move to x = 1, in Å | moments at x = 0 and 1, in μB", "nearest_atoms": ["Sn1 | 0.63 0.63 -0.63 | 0.04 0.04 -0.04 | 0.26 0.00", "Si1 | -0.63 -0.63 0.63 | 0.10 0.10 -0.10 | 0.18 0.00", "C1 | -1.31 -1.31 -0.77 | -0.03 -0.03 0.04 | 0.05 0.00", "C2 | -1.31 0.77 1.31 | -0.03 -0.04 0.03 | 0.05 0.00", "C3 | 0.77 -1.31 1.31 | -0.04 -0.03 0.03 | 0.05 0.00", "C4 | 1.68 1.68 0.52 | 0.02 0.02 -0.01 | 0.03 0.00", "C5 | 1.68 -0.52 -1.68 | 0.02 0.01 -0.02 | 0.03 0.00", "C6 | -0.52 1.68 -1.68 | 0.01 0.02 -0.02 | 0.03 0.00", "C7 | -0.26 -2.14 2.14 | -0.01 -0.01 0.01 | 0.03 0.00", "C8 | -2.14 -0.26 2.14 | -0.01 -0.01 0.01 | 0.03 0.00", "C9 | -2.14 -2.14 0.26 | -0.01 -0.01 0.01 | 0.03 0.00"]}, "curves_in_HSE06": {"columns": "x | Q in u½Å | the cell's energy in eV above its own minimum, of Si_C–Sn_C(+1) | of Si_C–Sn_C(0). Brackets mark a point that the curve leaves out, as one charge's electrons are changing their state there or before it, and a dash one that wasn't obtained.", "points": ["-2.57 | -3.44 | 2.553 | (5.280)", "-1.89 | -2.53 | 1.401 | 3.693", "-1.25 | -1.67 | 0.606 | 2.370", "-0.60 | -0.80 | 0.138 | 1.271", "0.00 | 0.00 | 0.000 | 0.528", "0.25 | 0.33 | 0.024 | 0.305", "0.50 | 0.67 | 0.097 | 0.140", "0.75 | 1.00 | 0.222 | 0.036", "1.00 | 1.34 | 0.403 | 0.000", "1.50 | 2.00 | 0.948 | 0.156", "1.96 | 2.63 | 1.723 | 0.621", "2.42 | 3.24 | 2.769 | 1.419", "2.88 | 3.86 | (4.164) | 2.617"]}, "host_crystal": {"primitive_cell_Å": ["0.0000 1.7799 -1.7799", "-1.7799 -1.7799 0.0000", "0.0000 1.7799 1.7799"], "supercell_matrix": [[-3, 0, 3], [-3, 0, -3], [-3, -6, -3]], "nearest_image_Å": 10.7, "means_over_directions_in_r²SCAN": {"optical_permittivity": 5.78, "static_permittivity": 5.78}, "masses_of_one_band_and_valley_in_HSE06": {"electron": {"density_of_states": 0.48, "harmonic_mean": 0.37}, "hole": {"density_of_states": 0.61, "harmonic_mean": 0.33}}}, "notes_on_the_results": {"notes_with_values_in_HSE06_unless_they_name_another_method": ["In the search for starts this pair at +1 and 0 lay above its separated parts at every Fermi level, so there it isn't bound, and would last only while they can't move.", "In DD-r²SCAN the bound on the hole's barrier holds only on this straight line. Two parabolas with the mean relaxation energy would cross at under half that height, so a bent path may be far lower."]}, "run_times": ["HSE06 relaxation and search for lower electronic states in our DFT code, 3 runs (216 atoms): 22 to 30 s each on one H100.", "HSE06 in our DFT code: both charges' relaxations, the points of both curves, and the searches for lower electronic states (216 atoms): 185 s on one H100.", "HSE06 relaxation of the perfect supercell, and band edges in the primitive cell, in our DFT code (216 atoms): 9 s on one H200.", "HSE06 electron–phonon couplings with the band edges in our DFT code (216 atoms): 113 s on one H100.", "DD-r²SCAN in our DFT code: both charges' relaxations, the points of both curves, and the searches for lower electronic states (216 atoms): 262 s on one H100.", "DD-r²SCAN relaxation of the perfect supercell, and band edges in the primitive cell, in our DFT code (216 atoms): 15 s on one H200.", "HISS in our DFT code: both charges' relaxations, the points of both curves, and the searches for lower electronic states (216 atoms): 214 s on one H100.", "HISS relaxation of the perfect supercell, and band edges in the primitive cell, in our DFT code (216 atoms): 27 s on one H200.", "r²SCAN in our DFT code: both charges' relaxations, the points of both curves, and the searches for lower electronic states (216 atoms): 908 s on 32 vCPUs (Intel Xeon 6975P-C).", "r²SCAN relaxation of the perfect supercell, and band edges in the primitive cell, in our DFT code (216 atoms): 27 s on 32 vCPUs (Intel Xeon)."]}